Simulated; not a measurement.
{"material": "Zr₂Rh on BP(110)", "family": "metallic compounds on III–V and II–VI semiconductors", "design": {"semiconductor": "BP", "face": "(110)", "contact": "Zr2Rh"}, "name": "Zr₂Rh on BP(110)", "semiconductor": "BP", "semiconductor_face": "(110)", "contact": "Zr2Rh", "contact_structure": "relaxed from COD 1524522", "contact_space_group": "I4/mcm", "spin": "none, so any magnetic order is left out", "terminating_element": null, "segregated_element": null, "method": "Periodic cells of alternating semiconductor and contact, each with two interfaces and its own orientation of the contact, which takes the strain. The learned potential PET-MAD chose each cell's endings and arrangement. Our DFT code then relaxed all but the semiconductor's middle in r²SCAN (PAW, 480 eV). A barrier joins r²SCAN's Fermi level to the bulk's HSE06 band edges through the electrostatic potential in that middle, with spin–orbit coupling in the valence edge. It and the interface energy are means of the cell's two interfaces. The interface energy is against the bulk semiconductor and the strained contact, whose strain energy is the learned potential's, at the chemical potentials given, which are in the middle of any range that is left free, and against the pure element for any added atoms. That with no reservoir has each cell at the potentials that favour it least, of those that the two crystals allow. A relaxation has settled once its forces are under 0.12 eV/Å and the next step promises under 0.03 eV, or once they are under 0.35 eV/Å and two steps have gained under 0.03 eV.", "check_against_measurements": {"summary": "This method failed its comparison with measurements on such contacts. Against 47 published barriers of cleanly laid contacts on III–V crystals, nearly all pure metals and two on an antimony-covered face, it was 0.30 eV off (root mean square), and 0.19 eV too low on average. The difference between two contacts on one crystal was 0.22 eV off, which is worse than the 0.17 eV of predicting none, though the difference between two semiconductors under one metal did beat that. These compounds, the ordered alloys and interface energies are unchecked. So these values are this method's, and aren't known to be a real contact's.", "properties": {}}, "notes": ["every interface is clean and at 0 K; the search lets the outer 3 to 4 Å of each crystal mix, which for a reactive metal can take up most or all of the contact, as that may be only 11 Å thick", "the search is short and can miss the lowest arrangement, and the barriers have no image lowering or band bending", "the k-mesh is shifted to leave out the zone's centre, so states at a band's very edge aren't sampled; a negative barrier means that the Fermi level lies in the band, and its size is rough", "VASP supplied the band edges' small steps from the k-mesh to the true extrema, and the spin–orbit shift"], "caution": "Some of these results are doubtful; see the notes after them.", "electron_barrier_eV": 1.04, "hole_barrier_eV": 0.91, "hse06_band_gap_eV": 1.95, "interface_energy_J_per_m2": -0.45, "interface_energy_with_no_reservoir_J_per_m2": 0.45, "values_are": "means over the cells", "cells_without_a_result": 0, "barrier_standard_error_eV": 0.14, "barrier_standard_error_is": "from the 0.14 eV by which such a contact's cells usually scatter", "chemical_potentials_against_the_elements_eV": {"B": -0.48, "P": -0.48, "Zr": -0.44, "Rh": -0.89}, "cells": [{"contact_face": "(101)", "contact_strains_percent": [5.3, -1.2], "area_angstrom2": 29.0, "formula": "B24P28Rh5Zr13", "electron_barrier_eV": 1.04, "hole_barrier_eV": 0.91, "interface_energy_J_per_m2": -0.45, "rough_electron_barriers_at_the_semiconductors_upper_and_lower_faces_from_the_field_in_its_middle_eV": [1.12, 0.95], "k_mesh": [6, 6, 1], "largest_force_eV_per_angstrom": 0.05, "relaxation_settled": true, "thickest_mixed_layer_angstrom": 2.1, "contact_atoms": 18, "contact_atoms_over_3.6_angstrom_from_the_semiconductors": 6, "structure_from_the_learned_potential": {"lattice_angstrom": [[3.205, 4.532, 0.0], [-3.205, 4.532, 0.0], [-0.945, 1.051, 34.118]], "species": ["Zr", "P", "Rh", "Zr", "P", "Zr", "B", "B", "P", "P", "P", "P", "B", "B", "B", "P", "B", "P", "B", "P", "B", "P", "B", "P", "B", "P", "B", "P", "B", "P", "B", "P", "B", "P", "B", "P", "B", "P", "B", "P", "B", "P", "B", "P", "B", "P", "B", "P", "B", "P", "P", "B", "P", "B", "P", "Zr", "Zr", "P", "Zr", "Rh", "Zr", "Zr", "Rh", "Zr", "Zr", "Rh", "Zr", "Zr", "Rh", "Zr"], "cartesian_positions_angstrom": [[0.056, 5.52, -13.001], [0.577, 1.003, -12.412], [-0.96, 2.863, -12.33], [1.878, 3.358, -11.13], [1.068, 5.987, -10.617], [-1.424, 4.62, -10.298], [-1.542, 6.734, -8.862], [1.552, 6.784, -8.84], [0.081, 3.263, -8.791], [-0.03, 7.964, -8.764], [-1.572, 5.646, -7.24], [1.589, 5.664, -7.226], [0.023, 4.498, -7.215], [-0.012, 0.039, -7.188], [1.617, 2.269, -5.616], [0.002, 7.946, -5.603], [-1.609, 2.271, -5.617], [0.006, 3.388, -5.606], [0.0, 0.0, -4.006], [-1.602, 5.665, -4.006], [0.0, 4.532, -4.006], [1.602, 5.665, -4.006], [1.602, 2.266, -2.403], [0.0, 7.931, -2.403], [1.602, 6.798, -2.403], [0.0, 3.399, -2.403], [3.205, 4.532, -0.801], [-1.602, 5.665, -0.801], [0.0, 4.532, -0.801], [1.602, 5.665, -0.801], [1.602, 2.266, 0.801], [0.0, 7.931, 0.801], [-1.602, 2.266, 0.801], [0.0, 3.399, 0.801], [0.0, 0.0, 2.403], [-1.602, 5.665, 2.403], [0.0, 4.532, 2.403], [1.602, 5.665, 2.403], [1.602, 2.266, 4.006], [0.0, 7.931, 4.006], [1.602, 6.798, 4.006], [0.0, 3.399, 4.006], [-0.014, 0.004, 5.61], [-1.604, 5.653, 5.608], [0.006, 4.528, 5.621], [1.596, 5.677, 5.605], [-1.622, 2.306, 7.191], [-0.025, 7.922, 7.205], [-1.595, 6.764, 7.217], [0.019, 3.387, 7.25], [1.582, 5.726, 8.79], [3.134, 4.527, 8.797], [-1.581, 5.564, 8.825], [0.054, 4.44, 8.877], [-0.616, 8.179, 10.481], [0.159, 2.169, 10.693], [0.144, 5.518, 11.082], [-1.819, 3.749, 11.659], [2.209, 3.71, 13.059], [-1.931, 5.549, 13.196], [-0.924, 2.589, 13.792], [0.05, 5.412, 15.059], [1.273, 2.813, 15.408], [-3.062, 4.675, 15.828], [-1.013, 2.848, 17.14], [1.259, 4.691, 17.495], [-0.937, 6.529, 17.873], [0.155, 0.2, 19.443], [1.29, 6.476, 19.709], [0.164, 3.865, 19.776]]}, "structure_relaxed_in_r2scan": {"lattice_angstrom": [[3.205, 4.532, 0.0], [-3.205, 4.532, 0.0], [-0.985, 1.048, 34.156]], "species": ["Zr", "P", "Rh", "Zr", "P", "Zr", "B", "B", "P", "P", "P", "P", "B", "B", "B", "P", "B", "P", "B", "P", "B", "P", "B", "P", "B", "P", "B", "P", "B", "P", "B", "P", "B", "P", "B", "P", "B", "P", "B", "P", "B", "P", "B", "P", "B", "P", "B", "P", "B", "P", "P", "B", "P", "B", "P", "Zr", "Zr", "P", "Zr", "Rh", "Zr", "Zr", "Rh", "Zr", "Zr", "Rh", "Zr", "Zr", "Rh", "Zr"], "cartesian_positions_angstrom": [[0.128, 5.544, -12.997], [0.657, 1.039, -12.463], [-0.807, 2.899, -12.379], [1.85, 3.322, -11.095], [1.094, 6.089, -10.661], [-1.445, 4.612, -10.332], [-1.551, 6.733, -8.856], [1.556, 6.804, -8.846], [0.077, 3.276, -8.79], [-0.028, 7.974, -8.734], [-1.582, 5.64, -7.236], [1.577, 5.667, -7.232], [0.008, 4.492, -7.217], [-0.021, 0.038, -7.174], [1.613, 2.261, -5.619], [-0.006, 7.943, -5.597], [-1.614, 2.272, -5.62], [0.004, 3.386, -5.607], [0.0, 0.0, -4.006], [-1.602, 5.665, -4.006], [0.0, 4.532, -4.006], [1.602, 5.665, -4.006], [1.602, 2.266, -2.403], [0.0, 7.931, -2.403], [1.602, 6.798, -2.403], [0.0, 3.399, -2.403], [3.205, 4.532, -0.801], [-1.602, 5.665, -0.801], [0.0, 4.532, -0.801], [1.602, 5.665, -0.801], [1.602, 2.266, 0.801], [0.0, 7.931, 0.801], [-1.602, 2.266, 0.801], [0.0, 3.399, 0.801], [0.0, 0.0, 2.403], [-1.602, 5.665, 2.403], [0.0, 4.532, 2.403], [1.602, 5.665, 2.403], [1.602, 2.266, 4.006], [0.0, 7.931, 4.006], [1.602, 6.798, 4.006], [0.0, 3.399, 4.006], [-0.016, -0.002, 5.611], [-1.605, 5.647, 5.61], [0.008, 4.526, 5.622], [1.597, 5.674, 5.603], [-1.616, 2.306, 7.184], [-0.03, 7.911, 7.207], [-1.607, 6.753, 7.22], [0.018, 3.385, 7.246], [1.601, 5.736, 8.77], [3.134, 4.521, 8.789], [-1.588, 5.559, 8.814], [0.055, 4.471, 8.857], [-0.642, 8.234, 10.492], [0.164, 2.285, 10.697], [0.118, 5.594, 11.06], [-1.771, 3.761, 11.674], [2.216, 3.802, 13.028], [-1.912, 5.624, 13.174], [-0.94, 2.643, 13.827], [0.034, 5.434, 15.073], [1.311, 2.872, 15.366], [-3.027, 4.712, 15.82], [-0.947, 2.901, 17.168], [1.263, 4.757, 17.469], [-0.886, 6.575, 17.862], [0.192, 0.282, 19.442], [1.285, 6.558, 19.653], [0.248, 3.909, 19.798]]}}], "notes_on_the_results": {"notes": ["in cell 1 the two interfaces together are rich in the semiconductor's anions, as the search could choose among a face's endings and add atoms; a real contact with fewer to draw on could have another barrier", "in its cell the two crystals have mixed, so the interface isn't abrupt: the barrier there is that of the mixed layer found, and not of the contact's own crystal and face, and the interface energy includes the heat of that reaction, as far as this thin cell and short search let it go", "the search could add or remove atoms at the chemical potentials given, as if from a reservoir, and the interface energy includes what that gained; had the two crystals been their only source, with pure elements left over, the same cells would give 0.45 J/m², or less if those elements reacted in turn"]}, "run_times": ["structure search with the learned potential PET-MAD, 2 runs (70 to 145 atoms): 382 to 820 s each on 16 vCPUs (AMD EPYC).", "r²SCAN relaxation in our DFT code (70 atoms): 69 s on 16 vCPUs (AMD EPYC).", "r²SCAN single point in our DFT code (70 atoms): 114 s on 16 vCPUs (AMD EPYC)."]}